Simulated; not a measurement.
{"material": "amorphous Ge₅₅Ti₄₅ oxide", "family": "optical oxide films and glasses", "design": {"base": "Ge", "second": "Ti", "second_percent": 45, "third": null, "third_percent": 0, "fourth": null, "fourth_percent": 0}, "nominal_atomic_percent": {"Ge": 18.33, "O": 66.67, "Ti": 15.0}, "method": "One cell of this glass, which learned potentials quenched from the melt and DFT then relaxed. One cell's values scatter about the glass's. Springs kept the hot anions from pairing. So fast a quench leaves more disorder than a real glass has, and the composition may really crystallise or unmix. VASP then calculated the cells in r²SCAN+rVV10 at one k-point, without spin. A cell counts as relaxed if no force is over 0.15 eV/Å. A learned potential proposes how the ions follow a strain or a field, and directions in which it slides are pinned. That can leave one cell's modulus a fifth too high. The moduli are Voigt's averages, an upper bound. Neighbours are counted within 1.32 times the cation's usual distance to its three nearest anions, and their means are over the cations. The mean bond length averages each kind of bond's median. The formation energy is from the elements' crystals and molecules, whose runs had their own cutoff and k-meshes, with no correction. The electrons' responses are plain r²SCAN's. The spectrum is of independent electrons on a finer mesh, with the empty bands raised by HSE06's shift. Tauc's line is fitted where α is 30,000 to 200,000 per cm, and no gap is given where it ends well below the cells' lowest transitions. The index is at 633 nm, from ε∞ in a finite field, with that spectrum's dispersion.", "check_against_measurements": {"summary": "Against measurements on dense films and bulk glasses of oxides and oxynitrides, this method's mean error, and its root-mean-square error in a change, were: density 1% low and 5% (45 cases); Young's modulus 18% low and 21% (29 cases); index 1% high and 3% (34 cases); dielectric constant κ 3% low and 37% (76 cases); Tauc gap 13% low and 23% (31 cases, and 1 with no value). Over amorphous materials of all sorts, they were 1% high and 2% for 50 bond lengths, and 1% high and 13% for 53 coordination numbers. No formation energy or thermal conductivity was compared.", "properties": {"density": {"bar": "met", "least_change_taken_as_resolved": "12%"}, "Young's modulus": {"bar": "missed, with an error in a change of 21% (23% among films), against a bar of 11% and 64% for predicting no change", "least_change_taken_as_resolved": "26%"}, "refractive index": {"bar": "missed, with an error in a change of 4.1% among films, against a bar of 3.5% and 19% for predicting no change", "least_change_taken_as_resolved": "7%"}, "dielectric constant κ": {"bar": "missed, with an error in a change of 37% (45% among films), against a bar of 15% and 90% for predicting no change", "least_change_taken_as_resolved": "57%"}, "Tauc gap": {"bar": "missed, with an error in a change of 23%, against a bar of 9% and 39% for predicting no change", "least_change_taken_as_resolved": "26%"}, "mean bond length": {"bar": "missed, with an error in a change of 2.7% among films, against a bar of 2% and 22% for predicting no change", "least_change_taken_as_resolved": "4%"}, "mean coordination number": {"bar": "missed, with an error in a change of 13% (15% among films), against a bar of 10% and 69% for predicting no change", "least_change_taken_as_resolved": "17%"}}}, "atoms_in_the_cell": {"Ge": 18, "O": 66, "Ti": 15}, "density_g_per_cm3": 3.285, "youngs_modulus_gpa": 45.426, "mean_coordination": 4.424, "mean_bond_length_angstrom": 1.808, "formation_energy_ev_per_atom": -2.393, "static_dielectric_constant": 9.082, "refractive_index": 1.806, "tauc_gap_ev": 4.683, "bulk_modulus_gpa": 32.671, "shear_modulus_gpa": 17.909, "electronic_dielectric_constant": 3.145, "hse06_gap_between_levels_at_gamma_ev": 4.575, "failures": [], "structure_from_the_learned_potential": {"cubic_cell_side_angstrom": 11.57, "positions_angstrom": {"Ge": [[10.025, 8.465, 2.334], [1.431, 9.182, 1.17], [5.916, 3.797, 6.515], [0.684, 5.671, 6.517], [2.872, 11.345, 2.952], [8.459, 3.41, 11.472], [4.687, 9.061, 8.231], [2.26, 5.631, 3.674], [7.751, 5.708, 5.226], [4.34, 4.157, 2.115], [6.856, 5.778, 2.314], [8.487, 9.721, 9.728], [5.721, 10.903, 2.235], [11.282, 8.506, 10.227], [2.51, 6.38, 0.867], [5.291, 0.364, 9.288], [7.497, 7.727, 7.642], [9.382, 2.896, 2.905]], "O": [[9.031, 2.963, 7.967], [5.785, 7.787, 7.697], [5.731, 6.921, 2.929], [3.961, 9.97, 6.915], [0.591, 7.929, 8.835], [8.705, 4.852, 6.413], [10.93, 1.696, 5.992], [7.78, 8.328, 10.512], [9.355, 3.786, 1.384], [9.468, 10.09, 2.563], [8.632, 4.776, 10.326], [3.279, 4.135, 3.576], [4.223, 0.267, 1.938], [11.318, 4.289, 7.004], [5.447, 8.65, 4.883], [5.439, 9.251, 1.985], [1.046, 9.291, 11.055], [9.107, 0.277, 7.765], [1.146, 5.202, 4.908], [8.151, 5.708, 3.546], [11.209, 7.086, 6.428], [6.496, 4.268, 8.12], [0.016, 11.159, 4.231], [1.995, 5.924, 7.636], [6.538, 1.42, 8.661], [5.565, 10.182, 9.233], [6.746, 0.44, 1.402], [2.218, 1.836, 6.271], [1.993, 6.262, 10.784], [3.149, 7.078, 3.93], [3.706, 0.645, 8.605], [6.954, 2.517, 5.898], [10.371, 7.141, 10.807], [6.788, 2.945, 0.1], [4.104, 2.771, 1.153], [4.295, 0.595, 5.688], [9.712, 9.777, 5.65], [8.313, 9.257, 7.964], [1.651, 10.743, 1.855], [8.29, 6.495, 8.526], [4.031, 5.586, 1.123], [6.107, 5.294, 5.565], [8.525, 0.43, 4.883], [6.0, 4.281, 2.571], [10.213, 9.834, 9.918], [0.111, 8.298, 1.863], [8.088, 7.402, 5.919], [7.331, 5.828, 0.659], [10.21, 1.374, 2.691], [4.949, 0.812, 10.905], [8.903, 7.62, 1.36], [4.26, 3.4, 6.299], [3.606, 10.065, 3.918], [2.814, 8.089, 1.309], [7.712, 2.418, 3.156], [2.247, 1.119, 3.901], [1.458, 5.665, 2.09], [10.115, 7.623, 3.882], [5.103, 2.158, 3.911], [1.384, 11.094, 6.608], [9.911, 3.629, 4.398], [9.12, 2.091, 10.538], [3.482, 8.147, 9.064], [6.166, 11.246, 3.931], [6.633, 10.67, 6.422], [7.899, 11.275, 10.089]], "Ti": [[8.232, 4.593, 8.413], [3.634, 2.294, 4.943], [8.426, 10.906, 6.435], [5.574, 1.736, 0.688], [9.938, 11.45, 3.678], [2.093, 7.009, 9.103], [5.15, 10.353, 5.347], [4.568, 8.201, 3.349], [0.814, 0.761, 5.43], [3.021, 0.257, 7.011], [6.805, 1.529, 4.364], [10.043, 3.266, 6.254], [8.322, 1.262, 9.109], [8.594, 6.865, 11.276], [9.948, 8.018, 5.563]]}}, "structure_relaxed_by_dft": {"cubic_cell_side_angstrom": 11.591, "positions_angstrom": {"Ge": [[10.033, 8.476, 2.342], [1.433, 9.197, 1.173], [5.944, 3.797, 6.539], [0.666, 5.686, 6.539], [2.891, 11.361, 2.959], [8.449, 3.449, 11.493], [4.693, 9.079, 8.252], [2.276, 5.654, 3.696], [7.767, 5.714, 5.228], [4.349, 4.155, 2.127], [6.877, 5.778, 2.313], [8.49, 9.737, 9.731], [5.756, 10.915, 2.236], [11.299, 8.518, 10.246], [2.522, 6.396, 0.871], [5.313, 0.366, 9.304], [7.506, 7.744, 7.629], [9.381, 2.902, 2.909]], "O": [[9.036, 2.971, 7.97], [5.79, 7.81, 7.699], [5.757, 6.931, 2.925], [3.983, 9.998, 6.93], [0.589, 7.93, 8.856], [8.721, 4.862, 6.421], [10.953, 1.7, 6.013], [7.792, 8.331, 10.512], [9.356, 3.799, 1.388], [9.484, 10.106, 2.594], [8.648, 4.808, 10.337], [3.287, 4.14, 3.597], [4.247, 0.249, 1.941], [11.315, 4.299, 7.012], [5.482, 8.673, 4.886], [5.46, 9.258, 1.994], [1.036, 9.314, 11.079], [9.131, 0.287, 7.771], [1.151, 5.229, 4.928], [8.176, 5.701, 3.547], [11.209, 7.099, 6.448], [6.525, 4.273, 8.145], [0.017, 11.192, 4.247], [1.985, 5.924, 7.657], [6.552, 1.427, 8.655], [5.587, 10.201, 9.253], [6.775, 0.441, 1.402], [2.227, 1.849, 6.273], [1.981, 6.292, 10.812], [3.183, 7.094, 3.953], [3.723, 0.65, 8.619], [6.99, 2.524, 5.909], [10.378, 7.149, 10.829], [6.78, 2.967, 0.113], [4.111, 2.749, 1.189], [4.293, 0.585, 5.688], [9.725, 9.799, 5.654], [8.319, 9.283, 7.96], [1.657, 10.756, 1.874], [8.309, 6.513, 8.51], [4.04, 5.575, 1.114], [6.12, 5.299, 5.587], [8.553, 0.44, 4.893], [6.01, 4.285, 2.593], [10.222, 9.841, 9.921], [0.098, 8.314, 1.856], [8.095, 7.42, 5.906], [7.366, 5.804, 0.66], [10.214, 1.378, 2.692], [4.98, 0.816, 10.926], [8.892, 7.653, 1.363], [4.29, 3.367, 6.321], [3.626, 10.077, 3.933], [2.823, 8.107, 1.32], [7.713, 2.4, 3.156], [2.266, 1.116, 3.909], [1.475, 5.693, 2.111], [10.125, 7.627, 3.891], [5.119, 2.164, 3.928], [1.396, 11.12, 6.612], [9.899, 3.618, 4.414], [9.098, 2.123, 10.546], [3.478, 8.169, 9.079], [6.176, 11.27, 3.941], [6.65, 10.71, 6.427], [7.918, 11.303, 10.096]], "Ti": [[8.261, 4.614, 8.43], [3.637, 2.306, 4.946], [8.448, 10.936, 6.439], [5.591, 1.736, 0.702], [9.961, 11.482, 3.69], [2.097, 7.013, 9.121], [5.158, 10.375, 5.361], [4.601, 8.215, 3.365], [0.819, 0.776, 5.45], [3.035, 0.267, 7.021], [6.817, 1.526, 4.381], [10.044, 3.264, 6.268], [8.336, 1.273, 9.113], [8.609, 6.882, 11.298], [9.957, 8.038, 5.571]]}}, "run_times": ["melt and quench on the learned potential PET-MAD-S 1.6 (with VASP's single points, to correct its pressure), 6 runs (99 to 102 atoms): 5,640 to 11,117 s each on 4 vCPUs (AMD EPYC, Intel Xeon).", "r²SCAN+rVV10 relaxation in VASP, 6 runs (99 to 102 atoms): 729 to 2,348 s each on 16 vCPUs (AMD EPYC, Intel Xeon).", "r²SCAN response to a field in VASP, 4 runs (99 to 102 atoms): 1,176 to 3,836 s each on 16 vCPUs (AMD EPYC, Intel Xeon).", "r²SCAN+rVV10 force constants in VASP, 4 runs (99 to 102 atoms): 1,493 to 1,600 s each on 16 vCPUs (AMD EPYC, Intel Xeon).", "r²SCAN+rVV10 elastic constants in VASP, 6 runs (99 to 102 atoms): 2,243 to 5,336 s each on 16 vCPUs (AMD EPYC, Intel Xeon).", "HSE06 levels in VASP, 4 runs (99 to 102 atoms): 237 to 423 s each on 16 vCPUs (AMD EPYC, Intel Xeon).", "r²SCAN optical spectrum in VASP, 4 runs (99 to 102 atoms): 670 to 1,785 s each on 16 vCPUs (AMD EPYC, Intel Xeon)."]}